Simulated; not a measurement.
{"formula": "Sc2MgCu3", "space_group": "P-3m1", "property": "plasma frequency and Fermi velocity", "method": {"name": "r²SCAN", "program": "The DFT code and BoltzTraP2 26.3.1", "known_error": "In our tests on 28 metals, its plasma frequencies missed the measured ones by 13% in the median and were mostly too high, most of all in the magnets Fe and FeSn, at 1.7 and 2.6 times the measured."}, "notes": ["BoltzTraP2 interpolated the bands from 846 irreducible k-points. The sums over the Fermi surface are at 300 K, without spin–orbit coupling. The plasma frequency is Drude's, unscreened. All electrons are taken to have one mean free path λ, which isn't calculated. Correlations that make electrons heavier are left out."], "structure": {"cell": {"a": 4.518, "c": 11.095}, "sites": [["Sc", "1a", 0, 0, 0], ["Sc", "1b", 0, 0, 0.5], ["Sc", "2d", "1/3", "2/3", 0.1736], ["Mg", "2d", "1/3", "2/3", 0.6664], ["Cu", "2c", 0, 0, 0.2505], ["Cu", "2d", "1/3", "2/3", 0.4209], ["Cu", "2d", "1/3", "2/3", 0.9214]], "relaxed_in": "r²SCAN", "starting_structure": "a calculated one from the Alexandria database"}, "values": {"plasma_frequency_eV": 3.95, "rms_fermi_velocity_1e5_m_per_s": 4.03, "resistivity_times_mean_free_path_1e-16_ohm_m2": 13.9, "lowest_plasma_frequency_eV": 3.92, "highest_plasma_frequency_eV": 4.0, "resistivity_times_mean_free_path_along_best_axis_1e-16_ohm_m2": 13.8, "resistivity_times_mean_free_path_along_worst_axis_1e-16_ohm_m2": 13.9}, "ground_state": {"method": "r²SCAN", "program": "dft", "energy_above_hull_meV_per_atom": 11, "magnetic_order": "none"}, "notes_on_the_results": {"notes": ["The plasma frequency is 3.92 eV in the ab plane and 4.00 along c, with a root mean square of 3.95. On their own k-mesh, these sums have 0.60 states per eV and atom at the Fermi level.", "The resistivity times λ is 13.9 × 10⁻¹⁶ Ω m² in the ab plane and 13.8 along c, with a harmonic mean of 13.9."]}, "run_times": {"this_property": ["r²SCAN single point with band energies (12 atoms, 243 k-points, bands at 58 k-points): 19 s on 4 vCPUs (AMD EPYC).", "r²SCAN single point with band energies, 6 runs (12 atoms, 243 k-points): from 10 s (bands at 119 k-points) to 26 s (bands at 320 k-points) on 16 vCPUs (AMD EPYC), summing to 2.0 min.", "BoltzTraP2, band interpolation and Boltzmann transport, 4 runs (12 atoms, 8 bands): from 3 s (58 irreducible k-points) to 8 s (846 irreducible k-points) on 4 vCPUs (AMD EPYC), summing to 20 s.", "Together these used 34 vCPU-minutes."]}}